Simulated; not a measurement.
{"series": "on hydroxylated anatase TiO₂(001), with 4.7 terminal OH per nm²: first TiCl₄ binds at O–H and loses Cl as HCl; and in this step the radical R replaces the grafted group's Cl, which leaves as a radical", "what_changes": "the radical R", "about": "These values are gathered from the members' own records, and the series may have further members that aren't given here. A pair of members is compared in the methods that have both. The methods disagree on it if two put it in opposite orders, each by more than any stated margin, and it's otherwise too close to tell if one is within that margin. Signs are counted likewise. A percentage is null where the mean size is within the margin. Agreement between methods doesn't show that they're right.", "quantities": [{"quantity": "the reaction energy, in eV", "methods_and_checks": ["Plane-wave PAW DFT on slabs in the DFT code, with no zero-point terms. A learned potential proposed the structures, r²SCAN+rVV10 converged them, and any other method is a single point on those. This sort of step hasn't been checked against measurements. Where 17 of our saddles' energies from the gas were set against experiments, mostly for small molecules on silicon and metals, r²SCAN+rVV10 was off by 0.38 eV on average (70% of their mean size), and too low in 16. On the same structures the error was 0.30 eV (55%) in rev-vdW-DF2, 0.28 eV (51%) in RPBE. RPBE has no dispersion term, so can put a state that dispersion binds, as it does a large adsorbed molecule, far too high. The methods' agreement is therefore also counted without it."], "members": [{"member": "O", "r²SCAN+rVV10": -0.21, "HSE06-D3(BJ)": -0.11, "rev-vdW-DF2": -0.71, "RPBE": -1.07, "ωB97M-V": -0.1}, {"member": "OH", "note": "Its own record lists a doubt. Its radical was aimed by rule. It takes a hydrogen bond from an OH neither at the path's start nor at its top saddle.", "r²SCAN+rVV10": -1.01, "HSE06-D3(BJ)": -1.05, "rev-vdW-DF2": -1.15, "RPBE": -1.07, "ωB97M-V": -1.18}], "agreement": {"margin": 0.03, "all methods but RPBE": {"on_each_member's_sign": {"agree": 2, "disagree": 0}, "on_each_pair's_order": {"agree": 1, "disagree": 0}}, "all methods": {"on_each_member's_sign": {"agree": 2, "disagree": 0}, "on_each_pair's_order": {"agree": 0, "disagree": 0, "too_close_to_tell": 1}}, "HSE06-D3(BJ) against r²SCAN+rVV10": {"on_each_member's_sign": {"agree": 2, "disagree": 0}, "on_each_pair's_order": {"agree": 1, "disagree": 0}, "mean_difference": 0.03, "mean_absolute_difference_as_percent_of_the_mean_size": 11.5, "mean_absolute_difference_in_changes_between_members_as_percent_of_their_mean_size": 17.5}, "rev-vdW-DF2 against r²SCAN+rVV10": {"on_each_member's_sign": {"agree": 2, "disagree": 0}, "on_each_pair's_order": {"agree": 1, "disagree": 0}, "mean_difference": -0.32, "mean_absolute_difference_as_percent_of_the_mean_size": 52.5, "mean_absolute_difference_in_changes_between_members_as_percent_of_their_mean_size": 45.0}, "ωB97M-V against r²SCAN+rVV10": {"on_each_member's_sign": {"agree": 2, "disagree": 0}, "on_each_pair's_order": {"agree": 1, "disagree": 0}, "mean_difference": -0.03, "mean_absolute_difference_as_percent_of_the_mean_size": 23.0, "mean_absolute_difference_in_changes_between_members_as_percent_of_their_mean_size": 35.0}, "RPBE against r²SCAN+rVV10": {"on_each_member's_sign": {"agree": 2, "disagree": 0}, "on_each_pair's_order": {"agree": 0, "disagree": 0, "too_close_to_tell": 1}, "mean_difference": -0.46, "mean_absolute_difference_as_percent_of_the_mean_size": 75.4, "mean_absolute_difference_in_changes_between_members_as_percent_of_their_mean_size": 100.0}}}]}